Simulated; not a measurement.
{"formula": "Hf2BTe", "space_group": "R-3m", "property": "electric field gradients and quadrupole couplings", "method": {"name": "r²SCAN", "program": "dft", "known_error": "In our tests on 74 crystals, 83 quadrupole couplings of various elements lay typically 10% from the measured ones, and within 25% four times in five, though small ones can be far off."}, "notes": ["The gradients are for atoms at rest. Vzz is the tensor's principal value of largest size. A coupling is the size of eQVzz/h, for the isotope's tabulated quadrupole moment Q (Stone, IAEA, INDC(NDS)-0833, 2021).", "Spin–orbit coupling is left out, which can move the gradients at and beside Hf and Te. In our tests it moved some heavy elements' by next to nothing, and Bi's in Bi₂Se₃ by over half."], "caution": "Some of these results are doubtful; see the notes after them.", "structure": {"cell": {"a": 3.626, "c": 19.934}, "sites": [["Hf", "6c", 0, 0, 0.2732], ["B", "3a", 0, 0, 0], ["Te", "3b", 0, 0, 0.5]], "relaxed_in": "r²SCAN", "starting_structure": "a calculated one from the Alexandria database"}, "values": {"sites": {"Hf": {"Vzz_1e21_V_per_m2": 5.95, "asymmetry": 0.0, "isotope": "177Hf", "quadrupole_coupling_size_MHz": 485, "highest_NQR_line_MHz": 104}, "B": {"Vzz_1e21_V_per_m2": 0.1, "asymmetry": 0.0, "Vzz_axis": "along c", "isotope": "11B", "quadrupole_coupling_size_MHz": 0.094, "highest_NQR_line_MHz": 0.047}, "Te": {"Vzz_1e21_V_per_m2": 9.45, "asymmetry": 0.0}}}, "ground_state": {"method": "r²SCAN", "program": "dft", "energy_above_hull_meV_per_atom": 66, "magnetic_order": "none"}, "notes_on_the_results": {"notes": ["By Löwdin's projections, B's p orbital along the axis of Vzz holds 0.99 electrons, and the two across it 0.95 each on average. These counts move charge from anions to cations, so they compare only between sites with like neighbours, and to about 0.03 electron. In our tests an imbalance of under 0.2 electron followed the gradient poorly.", "At Hf and Te, a coarser mesh of k-points may change the gradient by up to a quarter, or by 0.04 × 10²¹ V/m² where it is small.", "The remaining notes are on the crystal's structure and ground state.", "The crystal lies 66 meV per atom above another structure of this formula, one from our own calculations in space group P6_3/mmc."]}, "run_times": {"this_property": ["r²SCAN single point with electric field gradients, 2 runs (4 atoms): 18 s (6,125 k-points) and 25 s (16,384 k-points) on 16 vCPUs (Intel Xeon).", "r²SCAN single point (4 atoms, 2,916 k-points): 20 s on 4 vCPUs (AMD EPYC).", "Together these used 13 vCPU-minutes."]}}